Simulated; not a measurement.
{"subject": "Diffusion of one Ge adatom on 4H-SiC(0001), with one H on each top Si atom", "series": ["Adatoms on 4H-SiC(0001), with one H on each top Si atom, in which the adatom changes"], "substrate": "The cell has C₄₈H₂₄Si₄₈ and one adatom, in 10.65 × 10.65 Å at 120°, and is 26.3 Å high. The slab was cut from the bulk crystal, with 4 bilayers and an H-capped back. The lowest bilayer and its H are held. Its lattice constants are r²SCAN+rVV10's. It ends on a hexagonally stacked bilayer, which is one of this polytype's two sorts of terrace. The clean slab was relaxed in each semilocal method, also from one random shake, which found nothing lower by over 0.02 eV.", "method": {"r²SCAN+rVV10": "Plane-wave PAW in the DFT code, with a cutoff of 510 eV (the middle of a smooth one), 2 × 2 k-points centred on Γ, Gaussian smearing of 0.01 eV extrapolated to zero, and a dipole correction. Spin is collinear, with a free moment. Each site and saddle is converged to 0.03 eV/Å on DFT's own forces, and each saddle's DFT curvature along its path is negative or nearly zero, unless a doubt says otherwise. Forces had an SCF tolerance of 1e-6 eV an atom, which is looser than the default. Each energy had the default, and the program's search for lower electronic states.", "rev-vdW-DF2": "Converged in the same way in the same cell, with a cutoff of 510 eV. Its points began at r²SCAN+rVV10's, and it had no search of its own for other sites or paths.", "PBEsol": "Converged in the same way in the same cell, with a cutoff of 510 eV. r²SCAN+rVV10's points didn't give its barriers, so it had a search of its own, from those paths.", "HSE06+D3(BJ)": "Single points on r²SCAN+rVV10's structures, at 510 eV, with the search for lower electronic states. D3 has its published weights, under which its coefficients can jump along a path, so the barriers are HSE06's without it. Only each route's highest saddle was repeated.", "search": "The learned potential PET-MAD-S v1.6.0, corrected to this case's 86 r²SCAN+rVV10 points, proposed the structures. From 6 unlike places it found 3 sites and traced 10 paths between sites. Exchange with the surface's atoms isn't covered. Every energy here is DFT's, but which sites a saddle joins, and the stability of each point in other directions, rest on that corrected potential. Two uncorrected potentials also relaxed starts on and between the surface's caps. DFT tried 4 proposals of theirs, which gave no site under the lowest until then. One more round let routes stop at minima beneath the surface that lie above the lowest site, and gave no clearly lower route on the corrected potential.", "left_out": "The energies have no zero-point or thermal part, and no spin–orbit coupling. The cell is neutral, and the surface has no defects but those named."}, "known_errors": ["Against 87 measured barriers on flat faces, mostly of metals, r²SCAN+rVV10's median error is 26% (0.08 eV), more often too high than too low, which misses our mark of 20%. Between cases that share an adatom or a substrate and differ by over 0.1 eV, it has the right order in 169 of 186 pairs, with a mean error of 47% of the mean difference. The measurements have errors too, and those of different laboratories sometimes differ severalfold. Only 9 of them aren't on metals (Ge(001), Si(001), TiO2(110), graphene), and there the median error is 31% (0.09 eV), or 26% in PBEsol.", "Against 26 measured adsorption energies of metal atoms, nearly all on metals, r²SCAN+rVV10's median error is 26% (0.53 eV; always guessing the measured median gives 15%), and it binds too strongly in 21. That misses our mark of 10%.", "A harder search from other starts, begun on another potential, was made for 19 random cases of this sort (4 slower ones, on the less symmetric faces above all, had not ended, and may do worse). It changed 1 of 18 barriers by over 0.03 eV (+0.12 eV), and 3 more had a value in only one of the searches. Rearranged structures are only met by chance, and it met one over 0.1 eV below the usual search's lowest in 4 of those cases. In one its lowest site was 0.1 eV (3%) lower.", "Thicker or wider slabs of this sort weren't tried with an adatom."], "meanings": "An adsorption energy is from the clean slab and the free atom, and is negative where the atom binds. A barrier for hopping is the highest saddle on the lowest route that was found from the adatom's lowest site to a copy of it, less that site's energy. A structure counts as rearranged, and not as a site, if an atom of the slab has left its place, or if the adatom lies over 2 Å below where it would touch the slab from above (by covalent radii). Hydrogen isn't counted in that height, and at a site the hydrogens may have turned, and one may have left its atom, by up to 4.2 Å.", "doubts": ["Some of these results are doubtful; see the notes after them."], "energies_eV": {"adsorption energy": {"r²SCAN+rVV10": -1.54, "rev-vdW-DF2": -1.604, "PBEsol": -1.816}}, "agreement_between_methods": ["The barrier for hopping spans 0.101 eV among these 4 methods, or 10% of their mean size.", "The adsorption energy spans 0.276 eV among these 4 methods, or 16% of their mean size.", "They agree on the sign of each energy that more than one of them gives."], "sites_and_saddles_in_r²SCAN+rVV10": {"lowest site": {"nearest_neighbours_A": "1 H at 1.58, 1 Si at 2.49", "height_over_the_clean_slab's_outermost_atom_A": 1.05, "most_displaced_atom_of_the_slab": "H, by 1.81 Å, with its neighbours 1 Ge at 1.58 Å", "adatom's_Bader_charge_e": 0.47, "adatom's_Hirshfeld_moment_muB": 0.0, "highest_filled_and_lowest_empty_level_at_the_sampled_k_points_from_the_vacuum_eV": {"r²SCAN+rVV10": [-5.86, -4.18]}, "atoms_around_the_adatom_A": "Ge 0.00 0.00 0.00; H -1.58 0.01 0.14; Si -0.21 0.01 -2.48; H 2.45 -1.53 -1.06; H 2.45 1.55 -1.06; H -0.20 -3.02 -1.05; H -0.20 3.05 -1.05; H -2.91 -1.57 -1.06; H -2.92 1.59 -1.06; C 1.56 0.01 -3.17; C -1.11 -1.52 -3.15; C -1.11 1.55 -3.15; Si 2.45 -1.52 -2.55; Si 2.45 1.55 -2.55; Si -0.22 -3.05 -2.55; Si -0.22 3.08 -2.55; Si -2.88 -1.53 -2.54; Si -2.88 1.56 -2.54"}, "saddle of the hop": {"nearest_neighbours_A": "1 H at 1.75, 1 H at 2.96, 1 Si at 2.98", "height_over_the_clean_slab's_outermost_atom_A": 1.4, "most_displaced_atom_of_the_slab": "H, by 0.48 Å", "adatom's_Bader_charge_e": 0.1, "adatom's_Hirshfeld_moment_muB": 1.47, "cell's_moment_muB": 2.0, "highest_filled_and_lowest_empty_level_at_the_sampled_k_points_from_the_vacuum_eV": {"r²SCAN+rVV10": [-4.61, -3.54]}, "adatom's_rough_share_of_the_motion_along_the_path": 0.5, "atoms_around_the_adatom_A": "Ge 0.00 0.00 0.00; H -0.86 0.59 -1.40; H 2.31 -1.21 -1.40; Si -0.45 0.35 -2.92; H -0.45 -2.77 -1.40; H 2.26 1.92 -1.39; H -3.11 -1.19 -1.40; H -0.44 3.42 -1.40; C 1.34 0.35 -3.48; Si 2.24 -1.19 -2.88; H -3.09 1.90 -1.41; C -1.33 -1.19 -3.50; Si -0.44 -2.73 -2.88; Si 2.24 1.90 -2.88"}}, "in_the_other_searches": {"PBEsol": {"lowest site": {"nearest_neighbours_A": "1 H at 1.59, 1 H at 2.06, 1 Si at 2.51", "size_of_the_adatom's_moment_muB": 0.0}, "saddle of the easiest hop": {"nearest_neighbours_A": "2 H at 1.76, 2 Si at 2.70", "size_of_the_adatom's_moment_muB": 0.0}}}, "clean_surface": {"band_edges_on_a_Γ_centred_3x3_mesh_from_the_vacuum_eV": {"r²SCAN+rVV10": [-6.13, -3.29]}, "the_same_at_the_k_points_of_the_adatom's_runs,_which_can_miss_the_edges": {"r²SCAN+rVV10": [-6.13, -3.29]}}, "free_atom": {"moment_muB": {"r²SCAN+rVV10": 2.0, "rev-vdW-DF2": 2.0, "PBEsol": 2.0}}, "notes_on_the_results": {"doubts": ["The search met a structure in which the atom has gone beneath the surface, or displaced or reacted with its atoms, and which is 0.49 eV lower in PBEsol. So any barriers are those of a metastable adatom, and the barrier to that structure, which wasn't calculated, may be lower.", "In PBEsol a path between sites that is lower than the hop leads down into a rearranged structure, on the corrected potential. It wasn't counted as a hop, so the atom may well sink or react before it hops, and no rates are given.", "At the lowest site one Si–H bond has gone from 1.49 to 2.96 Å, with that H 1.58 Å from the adatom. So the adsorption energy includes a partial or whole reaction with the surface, and a hop may break and remake such bonds. Routes on which the atom carries that H away weren't counted, and may be far easier.", "In r²SCAN+rVV10, rev-vdW-DF2 and HSE06+D3(BJ) the spin differs between a site and its saddle. The barrier assumes that it changes freely, and a crossing of the two states elsewhere on the path could lie higher."]}, "run_times": ["r²SCAN+rVV10 relaxation of a clean slab (120 atoms): 69 s on 16 vCPUs (AMD EPYC).", "search for sites and paths on the learned potential PET-MAD-S v1.6.0 (121 atoms): 256 s on 16 vCPUs (AMD EPYC).", "r²SCAN+rVV10 single points that steer the search in the DFT code, 16 runs (121 atoms): 11 to 25 s each on one H100.", "search for sites and paths on the learned potential PET-MAD-S v1.6.0, corrected to the DFT points so far, 13 runs (121 atoms): 254 to 2,520 s each on 16 vCPUs (AMD EPYC, Intel Xeon).", "r²SCAN+rVV10 points that settle a minimum, and its search for lower states, in the DFT code, 3 runs (121 atoms): 43 to 70 s each on one H100.", "r²SCAN+rVV10 points that settle a saddle, and its search for lower states, in the DFT code, 6 runs (121 atoms): 56 to 135 s each on one H100.", "search for sites between the caps, on the learned potential PET-MAD-S v1.6.0 (121 atoms): 85 s on 16 vCPUs (AMD EPYC).", "search for sites between the caps, on the learned potential PET-OMat-S v1.0.0 (121 atoms): 44 s on 16 vCPUs (AMD EPYC).", "r²SCAN+rVV10 single point of a clean slab, with the search for lower states, in the DFT code (120 atoms): 82 s on 16 vCPUs (AMD EPYC).", "r²SCAN+rVV10 states of a free atom in the DFT code (1 atoms): 141 s on 8 vCPUs (AMD EPYC).", "r²SCAN+rVV10 single point of a clean slab, for its band edges, in the DFT code (120 atoms): 12 s on one H200.", "rev-vdW-DF2 relaxation of a clean slab, 2 runs (120 atoms): 32 to 186 s each on 16 vCPUs (Intel Xeon, Intel Xeon 6975P-C).", "rev-vdW-DF2 single point of a clean slab, with the search for lower states, in the DFT code (120 atoms): 129 s on 16 vCPUs (Intel Xeon).", "rev-vdW-DF2 states of a free atom in the DFT code (1 atoms): 90 s on 8 vCPUs (AMD EPYC).", "rev-vdW-DF2 points that settle a minimum, and its search for lower states, in the DFT code, 3 runs (121 atoms): 32 to 50 s each on one H100.", "rev-vdW-DF2 points that settle a saddle, and its search for lower states, in the DFT code (121 atoms): 52 s on one H100.", "PBEsol relaxation of a clean slab, 2 runs (120 atoms): 14 to 62 s each on 16 vCPUs (AMD EPYC, Intel Xeon 6975P-C).", "PBEsol single point of a clean slab, with the search for lower states, in the DFT code (120 atoms): 102 s on 16 vCPUs (Intel Xeon).", "PBEsol states of a free atom in the DFT code (1 atoms): 46 s on 8 vCPUs (AMD EPYC).", "PBEsol points that settle a minimum, and its search for lower states, in the DFT code, 5 runs (121 atoms): 21 to 56 s each on one H100.", "PBEsol points that settle a saddle, and its search for lower states, in the DFT code, 2 runs (121 atoms): 104 to 111 s each on one H100.", "PBEsol single points that steer the search in the DFT code, 5 runs (121 atoms): 18 to 25 s each on one H100.", "HSE06+D3(BJ) single point of a clean slab, with the search for lower states, in the DFT code (120 atoms): 382 s on 32 vCPUs (AMD EPYC).", "HSE06+D3(BJ) states of a free atom in the DFT code (1 atoms): 131 s on 8 vCPUs (Intel Xeon).", "HSE06+D3(BJ) single point of a clean slab, for its band edges, in the DFT code (120 atoms): 96 s on 32 vCPUs (AMD EPYC 9755).", "HSE06+D3(BJ) single points, with the search for lower states, in the DFT code (121 atoms): 59 s on one H100."]}